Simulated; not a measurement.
{"capacitor": "A film of tetragonal (P4mm) BaTiO₃ (001), 17 cation planes thick, ending in TiO₂, at the polar bulk's lattice, between Pt(001) electrodes, with Al in place of all the outermost cations at the top face", "model": "It's a periodic stack at 0 K, which starts as one domain with abrupt, coherent interfaces, though the search may move their outermost anions. One slab of the electrode joins the film's top to the next image's bottom, which shorts the capacitor. The cell's area is 15.7 Å², each plane has 1 of the film's cations, and the electrodes are strained onto it. All but three planes at each face of the film move sideways as one, so in its middle the octahedra can't tilt, nor the film polarise in its plane. Each electrode is centred on the fourfold axis of a simple perovskite's cell, and the stack is held to whatever symmetry it has.", "method": "Plane-wave PAW DFT in VASP 6.6.1 at 520 eV, with 6 irreducible k-points, Gaussian smearing of 0.15 eV and no spin. For each face the learned potential PET-MAD proposed structures, from the registries that keep a simple perovskite's fourfold axis, at one orientation of the electrode. The whole stack's atoms and its third cell vector were then relaxed in r²SCAN+rVV10, with PET-MAD proposing the steps. Every other method is a single point on that structure. A barrier is the distance from the Fermi level to the film's band edge, extrapolated to its outermost cations along the straight line of the electrostatic potential at its middle's atoms, whose slope is the field. In a polar (001) fluorite that line is fitted with a tail from each face, which falls to 31% a plane, so its field is the one that the middle would have without the faces' distortions. r²SCAN+rVV10's edges are those of a crystal that repeats the film's middle, on a Γ-centred mesh and without spin–orbit coupling. Each other method's edges are those, moved by its difference from r²SCAN+rVV10 in the bulk. r²SCAN+rVV10, PBEsol, LDA and RPBE, whose gaps are too small, are each self-consistent in the whole stack, as is TASK, whose gap is wider. The values with HSE06's edges keep r²SCAN+rVV10's potential and Fermi level in the stack. The polarisation is the Berry phase of the crystal that repeats the middle, and the displacement field adds the electrons' response to the film's field, by PBEsol's optical permittivity. A layer's offset is null where it lacks a fifth or more of the bulk's anions. A contact is a pair within 1.2 times the sum of its covalent radii, and isn't a bond where anions lie between two metals.", "known_errors": "These ideal interfaces miss our marks against measured ones, which are rough, oxidised and full of defects. Our 52 barriers with HSE06's edges are a mean of 0.6 eV (28%) off, counting three that we couldn't calculate as wholly wrong, and their changes between electrodes 0.47 eV (94%), with 71% of signs right. In GaN the Fermi level always came out too near the valence band, by up to 1.2 eV. In our own tests, HSE06 in the whole stack differed from its edges alone by a mean of 0.15 eV, and by up to 0.7 (25%). An electrode twice as thick moved two stacks' barriers by up to 0.07 eV (3%), and Quantum ESPRESSO matched VASP's PBEsol barriers to a mean of 0.01 eV (under 1%). The barriers' changes on switching also miss our mark. Eight are a mean of 0.7 eV (130%) from measured ones, which is worse than guessing no change. SrRuO₃'s screening length on BaTiO₃ is 2.1 and 3.4 times two measured ones. An electrode twice as thick moved two stacks' changes by 0.05 eV (14 and 10%). These energies have no measured values to be checked against. Faces of nearly the same energy can have very different barriers, and the search can miss a lower one. Between HfO₂, Hf₀.₅Zr₀.₅O₂ and ZrO₂ on one electrode, beyond the usual shift between those films, 30% of the barriers differed by over 0.25 eV (14% of their mean), and the worst by 2.5 eV, which can reverse the change on switching. So such a difference may come from the face that was found, and not from the film or electrode.", "numerical_checks": {"polarised_upwards": "The relaxation took 7 DFT points, and left a largest force of 0.054 eV/Å. A single point with spin kept some moments, but changed the energy by under 0.005 eV a cell, which is too little to tell whether the stack is magnetic. A finer k-mesh moves PBEsol's barriers by up to 0.087 eV (4.8% of its gap), and the voltage across the film from -0.490 to -0.400 V (by 18%).", "polarised_downwards": "The relaxation took 8 DFT points, and left a largest force of 0.018 eV/Å. A single point with spin kept some moments, but changed the energy by under 0.005 eV a cell, which is too little to tell whether the stack is magnetic. A finer k-mesh moves PBEsol's barriers by up to 0.083 eV (4.5% of its gap), and the voltage across the film from -0.433 to -0.347 V (by 20%)."}, "doubts": ["Some of these results are doubtful; see the notes after them."], "the_film's_bulk": {"lattice": "stress-free", "atoms_in_its_cell": 5, "that_cell's_r²SCAN+rVV10_edges_A": [3.965, 3.965, 4.061], "angles_deg": [90.0, 90.0, 90.0], "gaps_eV": {"r²SCAN+rVV10": 2.23, "PBEsol": 1.83, "LDA": 1.78, "RPBE": 1.91, "TASK": 2.62, "HSE06": 3.33}, "the_polar_phase's_r²SCAN+rVV10_polarisation_across_the_film_uC_per_cm2": 34.4, "its_PBEsol_optical_permittivity": 5.65}, "the_electrodes": {"crystal": "fcc Pt", "face": "Pt(001)", "r²SCAN+rVV10_bulk_a_b_c_A": [3.935, 3.935, 3.935], "principal_strains_to_fit_the_film_percent": [0.8, 0.8], "atomic_planes": 5, "atoms_in_its_first_plane": {"Pt": 2}}, "what_the_change_does": {"about": "These are against the same capacitor with no change. The changed face was searched afresh, so they include any change in its reconstruction or registry, which can outweigh a small change's own effect.", "without_the_change": "It stays polar, with 76% of the bulk's polarisation across its middle.", "polarised_upwards": {"outcome": "It stays polar, with 81% of the bulk's polarisation across its middle.", "shift_of_the_top's_electron_barrier_eV": {"the_methods_agree_in_sign": "too close to tell"}}, "polarised_downwards": {"outcome": "Its polarisation reversed."}}, "polarised_upwards": {"outcome": "It stays polar, with 81% of the bulk's polarisation across its middle.", "between_the_outermost_cation_planes_A": 32.02, "r²SCAN+rVV10_in_the_middle": {"upward_polarisation_of_its_structure_at_no_field_uC_per_cm2": 27.8, "upward_displacement_field_uC_per_cm2": 26.9, "strain_across_the_film_percent": -0.5}, "r²SCAN+rVV10_cation_planes_from_the_bottom": {"height_A": [0.0, 1.97, 4.04, 6.0, 8.09, 10.04, 12.12, 14.08, 16.16, 18.12, 20.2, 22.16, 24.24, 26.2, 28.26, 30.25, 32.02], "cations'_offset_above_their_layer's_anions_A": [0.03, 0.1, 0.11, 0.1, 0.11, 0.09, 0.11, 0.09, 0.11, 0.09, 0.11, 0.09, 0.11, 0.09, 0.1, 0.1, -0.07], "that_offset_in_the_bulk_A": [0.14, 0.13, 0.14, 0.13, 0.14, 0.13, 0.14, 0.13, 0.14, 0.13, 0.14, 0.13, 0.14, 0.13, 0.14, 0.13, 0.14], "states_at_the_Fermi_level_per_eV_and_cation": [0.12, 0.0081, 0.011, 0.00024, 0.0011, 1.6e-05, 0.00072, 2.8e-05, 0.0034, 0.00015, 0.019, 0.00057, 0.072, 0.0014, 0.13, 0.013, 0.0023], "cations'_mean_Bader_charge_e": [2.18, 1.57, 2.29, 1.56, 2.3, 1.56, 2.3, 1.56, 2.3, 1.56, 2.29, 1.56, 2.29, 1.56, 2.3, 1.56, 2.49]}, "r²SCAN+rVV10_interfaces": {"bottom": {"outermost_cations_to_the_electrode's_first_plane_A": 2.14, "that_plane's_buckling_A": 0.0, "outermost_non-metals'_heights_beyond_those_cations_A": {"O": [0.03, 0.03]}, "contacts_from_the_film_to_the_electrode": [{"pair": "O–Pt", "per_nm2": 12.7, "shortest_and_mean_A": [2.11, 2.11]}, {"pair": "Ti–Pt", "per_nm2": 25.4, "shortest_and_mean_A": [2.92, 2.92]}], "Bader_charge_of_the_electrode's_nearer_half_e_per_nm2": 0.36, "outermost_non-metals'_mean_Bader_charges_e": {"O": -1.14}, "search": "Of 4 structures relaxed on PET-MAD, no other was distinct and low enough to try in DFT."}, "top": {"outermost_cations_to_the_electrode's_first_plane_A": 2.18, "that_plane's_buckling_A": 0.0, "outermost_non-metals'_heights_beyond_those_cations_A": {"O": [0.07, 0.07]}, "contacts_from_the_film_to_the_electrode": [{"pair": "O–Pt", "per_nm2": 12.7, "shortest_and_mean_A": [2.11, 2.11]}, {"pair": "Al–Pt", "per_nm2": 25.4, "shortest_and_mean_A": [2.95, 2.95]}], "Bader_charge_of_the_electrode's_nearer_half_e_per_nm2": 0.66, "outermost_non-metals'_mean_Bader_charges_e": {"O": -1.37}, "search": "Of 4 structures relaxed on PET-MAD, no other was distinct and low enough to try in DFT."}}, "r²SCAN+rVV10_structure": {"formula": "Ti8O26Ba8Al1Pt10", "cell_A": [[3.965, 0.0, 0.0], [0.0, 3.965, 0.0], [0.0, 0.0, 44.215]]}}, "polarised_downwards": {"outcome": "Its polarisation reversed.", "between_the_outermost_cation_planes_A": 32.01, "r²SCAN+rVV10_in_the_middle": {"upward_polarisation_of_its_structure_at_no_field_uC_per_cm2": 27.4, "upward_displacement_field_uC_per_cm2": 26.6, "strain_across_the_film_percent": -0.6}, "r²SCAN+rVV10_cation_planes_from_the_bottom": {"height_A": [0.0, 1.97, 4.04, 6.0, 8.08, 10.03, 12.12, 14.07, 16.15, 18.11, 20.19, 22.14, 24.23, 26.18, 28.25, 30.23, 32.01], "cations'_offset_above_their_layer's_anions_A": [0.03, 0.1, 0.11, 0.09, 0.11, 0.09, 0.11, 0.09, 0.11, 0.09, 0.11, 0.09, 0.11, 0.09, 0.11, 0.1, -0.06], "that_offset_in_the_bulk_A": [-0.14, -0.13, -0.14, -0.13, -0.14, -0.13, -0.14, -0.13, -0.14, -0.13, -0.14, -0.13, -0.14, -0.13, -0.14, -0.13, -0.14], "states_at_the_Fermi_level_per_eV_and_cation": [0.12, 0.0082, 0.011, 0.00024, 0.0011, 1.5e-05, 0.00053, 1.7e-05, 0.002, 7.6e-05, 0.0095, 0.0003, 0.038, 0.00092, 0.088, 0.013, 0.0023], "cations'_mean_Bader_charge_e": [2.18, 1.57, 2.29, 1.56, 2.3, 1.56, 2.3, 1.56, 2.3, 1.56, 2.3, 1.56, 2.3, 1.56, 2.3, 1.56, 2.49]}, "r²SCAN+rVV10_interfaces": {"bottom": {"outermost_cations_to_the_electrode's_first_plane_A": 2.14, "that_plane's_buckling_A": 0.0, "outermost_non-metals'_heights_beyond_those_cations_A": {"O": [0.03, 0.03]}, "contacts_from_the_film_to_the_electrode": [{"pair": "O–Pt", "per_nm2": 12.7, "shortest_and_mean_A": [2.11, 2.11]}, {"pair": "Ti–Pt", "per_nm2": 25.4, "shortest_and_mean_A": [2.92, 2.92]}], "Bader_charge_of_the_electrode's_nearer_half_e_per_nm2": 0.36, "outermost_non-metals'_mean_Bader_charges_e": {"O": -1.14}, "search": "Of 4 structures relaxed on PET-MAD, no other was distinct and low enough to try in DFT."}, "top": {"outermost_cations_to_the_electrode's_first_plane_A": 2.18, "that_plane's_buckling_A": 0.0, "outermost_non-metals'_heights_beyond_those_cations_A": {"O": [0.06, 0.06]}, "contacts_from_the_film_to_the_electrode": [{"pair": "O–Pt", "per_nm2": 12.7, "shortest_and_mean_A": [2.11, 2.11]}, {"pair": "Al–Pt", "per_nm2": 25.4, "shortest_and_mean_A": [2.94, 2.94]}], "Bader_charge_of_the_electrode's_nearer_half_e_per_nm2": 0.62, "outermost_non-metals'_mean_Bader_charges_e": {"O": -1.37}, "search": "Of 4 structures relaxed on PET-MAD, no other was distinct and low enough to try in DFT."}}, "r²SCAN+rVV10_structure": {"formula": "Al1O26Ba8Ti8Pt10", "cell_A": [[3.965, 0.0, 0.0], [0.0, 3.965, 0.0], [0.0, 0.0, 44.213]]}}, "notes_on_the_results": {"doubts": ["With the film polarised upwards, in r²SCAN+rVV10 a band edge at a face is past the Fermi level, so carriers have spilled into the film. ", "With the film polarised downwards, it didn't keep its starting state throughout. Its polarisation reversed.", "With the film polarised downwards, in r²SCAN+rVV10 a band edge at a face is past the Fermi level, so carriers have spilled into the film. ", "In the capacitor that it's compared with, in r²SCAN+rVV10 a band edge at a face is past the Fermi level, so carriers have spilled into the film and fill its middle. "]}, "run_times": ["r²SCAN+rVV10 relaxation of the film's bulk crystal in VASP (5 atoms): 494 s on 32 vCPUs (AMD EPYC).", "r²SCAN+rVV10, PBEsol, LDA, RPBE, TASK band edges of the film's bulk crystal in VASP (5 atoms): 51 s on 32 vCPUs (AMD EPYC).", "HSE06 band edges of the film's bulk crystal in VASP (5 atoms): 881 s on 32 vCPUs (AMD EPYC).", "r²SCAN+rVV10 Berry phases and PBEsol optical permittivity of the film's bulk crystal in VASP (5 atoms): 1,003 s on 32 vCPUs (AMD EPYC).", "r²SCAN+rVV10 relaxation of an electrode's bulk crystal in VASP (4 atoms): 309 s on 16 vCPUs (AMD EPYC).", "search for an interface's structure with the learned potential PET-MAD, 4 runs (28 atoms): 26 to 34 s each on 8 vCPUs (AMD EPYC, Intel Xeon).", "first relaxation of a capacitor with the learned potential PET-MAD, 3 runs (53 atoms): 15 to 17 s each on 8 vCPUs (AMD EPYC, Intel Xeon).", "r²SCAN+rVV10 relaxation of a capacitor in VASP, with steps from PET-MAD, 3 runs (53 atoms): 986 to 1,706 s each on 32 vCPUs (AMD EPYC).", "r²SCAN+rVV10 single point of a capacitor in VASP, with Bader charges by critic2, 3 runs (53 atoms): 226 to 429 s each on 32 vCPUs (AMD EPYC).", "PBEsol, LDA, RPBE single points of a capacitor in VASP, 3 runs (53 atoms): 269 to 382 s each on 32 vCPUs (AMD EPYC, Intel Xeon).", "PBEsol single point of a capacitor in VASP, 3 runs (53 atoms): 246 to 256 s each on 32 vCPUs (AMD EPYC, Intel Xeon).", "r²SCAN+rVV10 single point of a capacitor with spin in VASP, 3 runs (53 atoms): 684 to 943 s each on 32 vCPUs (AMD EPYC).", "TASK single point of a capacitor in VASP, 3 runs (53 atoms): 215 to 357 s each on 32 vCPUs (AMD EPYC).", "r²SCAN+rVV10 band edges and Berry phase of a crystal that repeats the film's middle in VASP, 3 runs (5 atoms): 80 to 136 s each on 32 vCPUs (AMD EPYC, Intel Xeon)."]}